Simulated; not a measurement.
{"formula": "W2MoTe2Se4", "space_group": "P3m1", "property": "spin–orbit splittings at the band edges", "method": {"name": "r²SCAN with spin–orbit coupling", "program": "dft", "known_error": "In our tests on 11 semiconductors with no atom heavier than tellurium, r²SCAN's split-off energies were typically 5% under the measured ones (in Carrier and Wei, arXiv:cond-mat/0403409), while its gaps are usually too narrow, and its spin splittings have had only one test against measurement (Sakano et al., arXiv:1205.3005)."}, "notes": ["The bands, and so the gap, were made self-consistent with spin–orbit coupling, with no atom moved.", "The remaining notes are on the crystal's structure and ground state.", "Without spin–orbit coupling, a narrow gap in r²SCAN+rVV10 of a compound of Sb, Te, Hg or Tl can be too wide as well as too narrow."], "values": {"r²SCAN_gap_without_the_coupling_eV": 0.86, "r²SCAN_gap_with_the_coupling_eV": 0.79, "valence_top_at": "H", "conduction_bottom_at": "H", "valence_spin_splitting_meV": 190, "conduction_spin_splitting_meV": 0}, "structure": {"cell": {"a": 3.372, "c": 20.933}, "sites": [["W", "1a", 0, 0, 0], ["W", "1b", "1/3", "2/3", 0.311], ["Mo", "1a", 0, 0, 0.6403], ["Te", "1b", "1/3", "2/3", 0.5514], ["Te", "1b", "1/3", "2/3", 0.7292], ["Se", "1a", 0, 0, 0.2327], ["Se", "1a", 0, 0, 0.3894], ["Se", "1b", "1/3", "2/3", 0.0784], ["Se", "1b", "1/3", "2/3", 0.9216]], "relaxed_in": "r²SCAN+rVV10", "starting_structure": "a calculated one from the Alexandria database"}, "ground_state": {"method": "r²SCAN+rVV10", "program": "dft", "energy_above_hull_meV_per_atom": 40, "magnetic_order": "none"}, "notes_on_the_results": {"notes": ["Without the coupling, neither edge is a threefold level that lies clear of the other bands, so no split-off energy is given.", "Spins at the valence edge: the band's two branches lie 194 meV apart, with their spins along [0 0 1]. The edge is a valley away from the k-points at which time reversal makes them meet, so it has no linear coefficient. Of such points the band comes nearest to the edge at L, 40 meV lower, near which its branches part by 2αk, with α of 0.81 eV Å along [0 1 0] and next to nothing across it.", "Spins at the conduction edge: the band's two branches lie within 1 meV of each other. The edge is a valley away from the k-points at which time reversal makes them meet, so it has no linear coefficient."]}, "run_times": {"this_property": ["r²SCAN single point, 2 runs (9 atoms): 10 s (98 k-points) and 17 s (242 k-points) on 4 vCPUs (AMD EPYC).", "r²SCAN single point with band energies, 2 runs (9 atoms, 144 k-points): 16 s (bands at 26 k-points) and 30 s (bands at 102 k-points) on 4 vCPUs (AMD EPYC).", "r²SCAN+SOC single point with band energies (9 atoms, 144 k-points, with a search for the band edges over many further k-points): 44 s on 16 vCPUs (AMD EPYC).", "Together these used 17 vCPU-minutes."]}}